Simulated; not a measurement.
{"formula": "Rb4CaZn3F12", "space_group": "Im-3m", "property": "effective masses", "method": {"name": "r²SCAN without spin–orbit coupling or phonons, as the bare bands' conductivity masses, averaged over each edge's carriers at 300 K", "program": "The DFT code and BoltzTraP2 26.3.1", "known_error": "In our tests against HSE06 with spin–orbit coupling, r²SCAN's mean masses were 8% off for the electrons of 12 semiconductors and 13% off for the holes of nine, which were mostly too light."}, "notes": ["The distance to the next band is the least at one k-point, among the states within 0.1 eV of the edge.", "The calculated cell is nearly 4 copies of a smaller one. That folds the bands, so the next band can be the same one, brought from another wavevector.", "The remaining notes are on the crystal's structure and ground state.", "The gap of a halide in r²SCAN is typically 25 to 35% too narrow, by our tests."], "values": {"electron_mass_mₑ": 0.51, "electron_density_of_states_mass_mₑ": 0.51, "effective_density_of_conduction_states_at_300_K_per_cm3": 9.1e+18, "distance_to_the_next_conduction_band_eV": 2.76, "hole_mass_mₑ": 1.5, "hole_density_of_states_mass_mₑ": 1.4, "effective_density_of_valence_states_at_300_K_per_cm3": 4.3e+19, "distance_to_the_next_valence_band_eV": 0.33}, "structure": {"cell": {"a": 8.38}, "sites": [["Rb", "8c", 0.25, 0.25, 0.25], ["Ca", "2a", 0, 0, 0], ["Zn", "6b", 0, 0.5, 0.5], ["F", "12d", 0.25, 0, 0.5], ["F", "12e", 0.2635, 0, 0]], "relaxed_in": "r²SCAN", "starting_structure": "a calculated one from the Alexandria database"}, "ground_state": {"method": "r²SCAN", "program": "dft", "energy_above_hull_meV_per_atom": 4, "magnetic_order": "none"}, "run_times": {"this_property": ["r²SCAN single point with band energies, 2 runs (20 atoms, 32 k-points): 16 s (bands at 16 k-points) and 26 s (bands at 22 k-points) on 4 vCPUs (Intel Xeon).", "r²SCAN single point with band energies, 3 runs (20 atoms, 32 k-points): from 7 s (bands at 69 k-points) to 16 s (bands at 320 k-points) on 16 vCPUs, summing to 33 s.", "BoltzTraP2, band interpolation and Boltzmann transport (20 atoms, 3 bands, 87 irreducible k-points): 2 s on 4 vCPUs (AMD EPYC).", "Together these used 12 vCPU-minutes."]}}